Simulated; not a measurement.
{"series": "Core levels after adsorption of the hydrides of group 15 on bare CoSi₂(111), ending in a Si–Co–Si trilayer", "what_changes": "the element", "about": "These values are gathered from the members' own records, and the series may have further members that aren't given here. A pair of members is compared in the methods that have both. The methods disagree on it if two put it in opposite orders, each by more than any stated margin, and it's otherwise too close to tell if one is within that margin. Signs are counted likewise. A percentage is null where the mean size is within the margin. Agreement between methods doesn't show that they're right.", "quantities": [{"quantity": "shift of the named atom's line from the free molecule's, in eV", "methods_and_checks": ["Plane-wave PAW DFT in VASP 6.6.1, as the difference of total energies with and without a core hole, corrected on a surface for the hole's periodic images. Each functional takes the same structure, which r²SCAN+rVV10 in our DFT code relaxed, mostly from a learned potential's proposal. Each element's binding energies are tied to one measured line, so the functionals' agreement on their size shows little, and it's their changes between members that test them. The runs have a frozen core, and on our test molecules r²SCAN's 2p shifts of Al, Si, P and S were on average 6 to 7% larger than all-electron PySCF's, by up to 0.6 eV, and some metals' were off by as large a share or more. A small shift whose initial- and final-state parts nearly cancel can be off by a larger one. A member with unlike atoms of an element gives the sort that its note names. Unless the quantity names an element, that atom can be of another element from one member to the next, as the one that binds comes first. Outside metals each face has its own zero, its vacuum level, so a change of binding energy between faces includes that of their potentials, and spectra wouldn't show it as it stands. Members can differ in their site and coverage, and their own records have the known errors."], "members": [{"member": "NH3", "note": "1s of N in NH3, bonded to 3 H, and to Si of the surface; counted from free NH3's N bonded to 3 H; its sort is unchecked against measurements", "r²SCAN": 1.05, "RPBE": 0.75, "PBEsol": 0.85}, {"member": "PH3", "note": "2p3/2 of P in PH3, bonded to 3 H, and to Co of the surface; counted from free PH3's P bonded to 3 H; its sort is unchecked against measurements", "r²SCAN": -1.01, "RPBE": -1.23, "PBEsol": -1.12}, {"member": "AsH3", "note": "3d5/2 of As in AsH3, bonded to 3 H, and to Co of the surface; counted from free AsH3's As bonded to 3 H; its sort is unchecked against measurements", "r²SCAN": -1.12, "RPBE": -1.33, "PBEsol": -1.21}], "agreement": {"margin": 0.1, "all methods": {"on_each_member's_sign": {"agree": 3, "disagree": 0}, "on_each_pair's_order": {"agree": 2, "disagree": 0, "too_close_to_tell": 1}}, "RPBE against r²SCAN": {"on_each_member's_sign": {"agree": 3, "disagree": 0}, "on_each_pair's_order": {"agree": 2, "disagree": 0, "too_close_to_tell": 1}, "mean_difference": -0.243, "mean_absolute_difference_as_percent_of_the_mean_size": 23.0, "mean_absolute_difference_in_changes_between_members_as_percent_of_their_mean_size": 4.1}, "PBEsol against r²SCAN": {"on_each_member's_sign": {"agree": 3, "disagree": 0}, "on_each_pair's_order": {"agree": 2, "disagree": 0, "too_close_to_tell": 1}, "mean_difference": -0.133, "mean_absolute_difference_as_percent_of_the_mean_size": 12.6, "mean_absolute_difference_in_changes_between_members_as_percent_of_their_mean_size": 5.1}}}, {"quantity": "shift from the substrate's own line, of a surface atom that the species has changed, in eV", "methods_and_checks": ["Plane-wave PAW DFT in VASP 6.6.1, as the difference of total energies with and without a core hole, corrected on a surface for the hole's periodic images. Each functional takes the same structure, which r²SCAN+rVV10 in our DFT code relaxed, mostly from a learned potential's proposal. Each element's binding energies are tied to one measured line, so the functionals' agreement on their size shows little, and it's their changes between members that test them. The runs have a frozen core, and on our test molecules r²SCAN's 2p shifts of Al, Si, P and S were on average 6 to 7% larger than all-electron PySCF's, by up to 0.6 eV, and some metals' were off by as large a share or more. A small shift whose initial- and final-state parts nearly cancel can be off by a larger one. A member with unlike atoms of an element gives the sort that its note names. Unless the quantity names an element, that atom can be of another element from one member to the next, as the one that binds comes first. Outside metals each face has its own zero, its vacuum level, so a change of binding energy between faces includes that of their potentials, and spectra wouldn't show it as it stands. Members can differ in their site and coverage, and their own records have the known errors."], "members": [{"member": "NH3", "note": "2p3/2 of surface Si bonded to 3 Co and 3 Si, and to N of the species; its sort is unchecked against measurements", "r²SCAN": 0.19, "RPBE": 0.15, "PBEsol": 0.16}, {"member": "PH3", "note": "2p3/2 of surface Co bonded to 7 Si, and to P of the species; its sort is unchecked against measurements", "r²SCAN": 0.06, "RPBE": 0.05, "PBEsol": 0.05}, {"member": "AsH3", "note": "2p3/2 of surface Co bonded to 7 Si, and to As of the species; its sort is unchecked against measurements", "r²SCAN": -0.07, "RPBE": -0.09, "PBEsol": -0.08}], "agreement": {"margin": 0.1, "all methods": {"on_each_member's_sign": {"agree": 1, "disagree": 0, "too_close_to_tell": 2}, "on_each_pair's_order": {"agree": 2, "disagree": 0, "too_close_to_tell": 1}}, "RPBE against r²SCAN": {"on_each_member's_sign": {"agree": 1, "disagree": 0, "too_close_to_tell": 2}, "on_each_pair's_order": {"agree": 2, "disagree": 0, "too_close_to_tell": 1}, "mean_difference": -0.0233, "mean_absolute_difference_as_percent_of_the_mean_size": 21.9, "mean_absolute_difference_in_changes_between_members_as_percent_of_their_mean_size": 11.5}, "PBEsol against r²SCAN": {"on_each_member's_sign": {"agree": 1, "disagree": 0, "too_close_to_tell": 2}, "on_each_pair's_order": {"agree": 3, "disagree": 0}, "mean_difference": -0.0167, "mean_absolute_difference_as_percent_of_the_mean_size": 15.6, "mean_absolute_difference_in_changes_between_members_as_percent_of_their_mean_size": 7.7}}}]}